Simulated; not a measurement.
{"formula": "Pd4SbAs", "space_group": "Cmc2_1", "property": "band gap", "method": {"name": "HSE06, without phonons or spin–orbit coupling, but for the values that name the coupling", "program": "dft", "known_error": "In our tests HSE06 closed several narrow gaps, of up to 0.3 eV, and an optical one of 0.75 eV. A zero can also be false where the real crystal has a lower symmetry."}, "structure": {"cell": {"a": 3.546, "b": 16.667, "c": 6.753}, "sites": [["Pd", "4a", 0, 0.0332, 0], ["Pd", "4a", 0, 0.1701, 0.4076], ["Pd", "4a", 0, 0.3346, 0.5706], ["Pd", "4a", 0, 0.4174, 0.1782], ["Sb", "4a", 0, 0.2022, 0.7965], ["As", "4a", 0, 0.4443, 0.8167]], "relaxed_in": "r²SCAN", "starting_structure": "a calculated one from the Open Quantum Materials Database"}, "values": {"band_gap_eV": 0.0, "band_gap_with_spin_orbit_eV": 0.0}, "ground_state": {"method": "r²SCAN", "program": "dft", "energy_above_hull_meV_per_atom": 0, "band_gap_eV": 0.0, "band_gap_with_spin_orbit_eV": 0.0, "magnetic_order": "none"}, "notes_on_the_results": {"notes": ["When HSE06 is made self-consistent with spin–orbit coupling, there is still no gap."]}, "run_times": {"this_property": ["HSE06 single point with band energies (12 atoms, 80 k-points, bands at 10 k-points): 92 s on 16 vCPUs (Intel Xeon).", "r²SCAN+SOC single point with band energies (12 atoms, 160 k-points, with a search for the band edges over many further k-points): 61 s on 16 vCPUs (AMD EPYC).", "HSE06+SOC single point with band energies (12 atoms, 80 k-points, bands at 5 k-points): 8.7 min on 32 vCPUs (Intel Xeon).", "Together these used 5.3 vCPU-hours."]}}